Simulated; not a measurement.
{"property": "adsorption energy beyond DFT", "adsorbate": "SiCl4", "adsorbate_name": "silicon tetrachloride", "adsorbate_formula": "Cl4Si", "surface": "bare Pd(111)", "series": ["Adsorption of the chlorosilanes on bare Pd(111), changing the number of Cl", "Adsorption of the compounds SiX4 on bare Pd(111), changing the ligands", "Adsorption of the compounds MCl4 on bare Pd(111), changing the central atom M", "Adsorption of SiCl4 on the close-packed faces of bare metals, changing the metal"], "definition": "The energy of the slab with one adsorbate, less those of the relaxed clean slab and the free adsorbate, so that a negative one means binding. It has no zero-point, thermal or spin–orbit term.", "slab": "The slab was cut from the bulk crystal, with 4 atomic layers. The lowest 2 are held at the bulk's places. Its cell has 64 Pd, and one adsorbate on one side, which is 0.95 per nm².", "structures": "A value beyond DFT is from single points on r²SCAN+rVV10's lattice and structures, and not at its own minimum. The structure with the adsorbate is the lowest found in which it stays whole, from poses that learned potentials proposed. Its Si is bonded to 1 Pd of the surface; 3 of its Cl are each bonded to 1 Pd of the surface.", "methods": {"RPA": "Exact exchange and the RPA's correlation on PBEsol's orbitals, with PAW, cutoffs of 570 eV for the orbitals and 200 eV for the response, and the DFT code's own corrections for that cutoff and for the mesh. It takes the whole slab, without spin, in a cell 24 Å high, with a shifted 2×2 mesh, and the free adsorbate in a box. The slab has Fermi–Dirac smearing of 0.1 eV.", "the functionals": "Plane-wave PAW DFT, with a dipole correction and Gaussian smearing of 0.2 eV, extrapolated to none. r²SCAN+rVV10 relaxed the slabs at a cutoff of 570 eV with a shifted 2×2 mesh, and their energies are single points with a shifted 3×3 mesh. rev-vdW-DF2 and vdW-DF2 each relaxed the lowest structure and its references again, with no search of its own (so a looser form may be lower in it) and with the slab scaled to its own lattice, at 510 eV (570 for vdW-DF2). The free adsorbate is in a box, at Γ with 0.01 eV of smearing. The DFT code's cutoffs are the middle of a smooth edge, and its single points have its search for lower electronic states. The slab's runs have no spin, though r²SCAN+rVV10 would lower the clean one's free energy at this smearing by 0.43 eV by making it magnetic, which is probably an artefact."}, "known_errors": {"beyond DFT": "This sort of face and adsorbate is unchecked against measurements. Against 16 measured energies of NH₃ and small organic molecules on Cu, Ag, Au and Pt, RPA erred by 0.12 eV (18%) on average, and missed our marks for changes between like cases; r²SCAN+rVV10 erred by 0.22 eV (31%) in the same cases. In tests of convergence alone, a finer mesh or a higher response cutoff moved the RPA by 0.01 eV (1%) on average.", "the functionals": "Against 16 measured energies of NH₃ and small organic molecules on Cu, Ag, Au and Pt, r²SCAN+rVV10 failed our check. It missed them by 0.22 eV on average (31% of their mean), always binding too strongly, and changes between like cases by 0.22 eV (42%). The other methods' errors in the energies were 11% in rev-vdW-DF2, 34% in vdW-DF2 and 55% in RPBE (4 cases). None of those adsorbates had Cl or Si. Against the RPA on its own structures, on Cu, Ru, Mo and TiN, r²SCAN+rVV10 bound molecules more strongly by 0.42 eV on average (44%, in 38 cases), and atoms and radicals by 0.45 eV (12%, in 17). rev-vdW-DF2 did so by 21% and 13%. In 70 random cases, two searches that were at least as thorough as this one differed by over 0.05 eV in five (by up to 1.2 eV, or about 50%), and in a sixth only one of them found a minimum with the molecule whole. So a lower structure is missed in a few per cent or more. In 25 cases, 1.3 to 2 times the area moved the energy by 0.02 eV on average (1%), and 0.19 at most. On ten metallic faces two more held layers moved CO's and O's energies by 0.06 eV on average (2%), and by 0.13 at most."}, "notes": ["In r²SCAN+rVV10 the search also met a lower product of a reaction, so the whole adsorbate is at best metastable."], "adsorption_energy_eV": {"RPA": -0.24, "r²SCAN+rVV10": -0.91, "rev-vdW-DF2": -0.65, "vdW-DF2": 0.11}, "agreement": "The methods disagree on the sign, which isn't negative in vdW-DF2.", "structure": {"about": "In Å, from the slab's nearest atom, with z along the outward normal.", "cell_ang": [[11.004, 0.0, 0.0], [-5.502, 9.529, 0.0], [0.0, 0.0, 28.0]], "adsorbate": ["Si -0.01 0.00 2.34", "Cl 0.00 0.00 4.43", "Cl 2.20 -0.04 2.33", "Cl -1.12 -1.90 2.34", "Cl -1.13 1.90 2.34"], "nearest_atoms_of_the_slab": ["Pd 0.00 0.00 0.00", "Pd 2.75 0.00 -0.03", "Pd -1.37 2.37 -0.03", "Pd -1.37 -2.38 -0.03", "Pd 1.39 -2.41 -0.11", "Pd -2.77 0.00 -0.11", "Pd 1.39 2.40 -0.12", "Pd 4.13 -2.40 -0.10", "Pd -4.14 2.38 -0.10", "Pd -4.14 -2.38 -0.10"]}, "run_times": ["the RPA on PBEsol's orbitals, in the DFT code (69 atoms): 235 s on one H100.", "the RPA on PBEsol's orbitals, in the DFT code (64 atoms): 200 s on one H200.", "the RPA on PBEsol's orbitals, for the free adsorbate, in the DFT code (5 atoms): 21 s on one H100."]}